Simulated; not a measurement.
{"formula": "SrCuSb", "space_group": "P6_3/mmc", "property": "relaxed structure and formation energy", "method": {"name": "r²SCAN+rVV10", "program": "dft", "known_error": "On compounds with a large volume per atom in our tests, it missed measured formation enthalpies by 0.06 eV per atom and volumes by 1.7% on average."}, "notes": ["A learned potential took the relaxation's first steps, and DFT finished it. No distortion of lower symmetry was looked for, except any that an order of spins or orbitals brings, so the crystal may be unstable against one.", "The values with spin–orbit coupling rest on a further run, with no atom moved. All the others leave it out.", "The hull is built from a list of measured and predicted phases of these elements, in the same method. Most of those were relaxed by a learned potential and then loosely by DFT, which in a few left the potential's cell as it was.", "In our tests the cohesive energies of 22 transition metals missed by 0.4 eV per atom on average, and a compound carries its elements' errors in proportion."], "caution": "Some of these results are doubtful; see the notes after them.", "structure": {"cell": {"a": 4.494, "c": 8.807}, "sites": [["Sr", "2a", 0, 0, 0], ["Cu", "2c", "1/3", "2/3", 0.25], ["Sb", "2d", "1/3", "2/3", 0.75]], "relaxed_in": "r²SCAN+rVV10", "before_relaxation": {"source": "a calculated one from the Materials Project", "space_group": "P6_3/mmc", "cell": {"a": 4.511, "c": 8.914}, "sites": [["Sr", "2a", 0, 0, 0], ["Cu", "2c", "1/3", "2/3", 0.25], ["Sb", "2d", "1/3", "2/3", 0.75]]}}, "values": {"formation_energy_eV_per_atom": -0.83, "energy_above_hull_meV_per_atom": 0, "cohesive_energy_eV_per_atom": 3.79, "band_gap_eV": 0.05, "gap_is_direct": false, "least_direct_gap_eV": 0.77, "density_g_per_cm3": 5.88, "volume_Å3_per_atom": 25.67, "magnetic_order": "none", "formation_energy_with_spin_orbit_eV_per_atom": -0.829, "band_gap_with_spin_orbit_eV": 0.0, "dimensions_of_bonding": 3, "is_polar": false, "nearest_neighbours_Å": {"Cu–Sb": 2.59, "Sr–Cu": 3.4}, "neighbours": {"Sr": "6 Cu at 3.40 Å and 6 Sb at 3.40 Å", "Cu": "3 Sb at 2.59 Å and 6 Sr at 3.40 Å", "Sb": "3 Cu at 2.59 Å and 6 Sr at 3.40 Å"}, "lowest_mixture_of_other_formulas": [{"formula": "SrSb", "space_group": "P-62m", "share_of_atoms": 0.667, "formation_energy_eV_per_atom": -1.161, "structure_is_by_analogy": true}, {"formula": "Cu", "share_of_atoms": 0.333}], "energy_above_that_mixture_meV_per_atom": -56}, "measured": ["The measured isotropic shear modulus is about 35 GPa, at room temperature, from the speeds of sound, on a polycrystal (Trivedi et al., Chemistry of Materials, 2026).", "The measured isotropic Young's modulus is about 85 GPa, at room temperature, from the speeds of sound, on a polycrystal (Trivedi et al., Chemistry of Materials, 2026).", "The measured longitudinal speed of sound is 4.24 km/s, at room temperature, by ultrasonic pulses, on a polycrystal (Zhu et al., Nature Communications, 2024).", "The measured transverse speed of sound is 2.5 km/s, at room temperature, by ultrasonic pulses, on a polycrystal (Zhu et al., Nature Communications, 2024).", "The measured Debye temperature is 279 K, from the speeds of sound, on a polycrystal (Zhu et al., Nature Communications, 2024)."], "notes_on_the_results": {"notes": ["With a gap as narrow as this crystal's, r²SCAN+rVV10 can put the wrong valley lowest, as it does in Ge.", "The formation energy is relative to fcc Sr (ferromagnetic in r²SCAN+rVV10, unlike the real metal; the moments lower it by about 8 meV per atom), fcc Cu and rhombohedral Sb.", "Learned potentials relaxed some other structures of this formula and put them higher, and DFT didn't calculate them. The nearest is in space group F-43m, and is estimated to lie about 190 meV per atom higher.", "The relaxed crystal is itself among the listed phases, one from the Materials Project, and the Materials Project or the COD lists a sample in its space group.", "No lower state came from starting with parallel spins.", "The band gap is indirect, from Γ to a point near k = (0.5, 0, 0.28). The least direct gap lies at Γ. Here k is in the reciprocal axes of the conventional cell.", "With spin–orbit coupling it has no gap, as the valence and conduction bands overlap by at least 0.08 eV.", "In r²SCAN+rVV10, a gap as narrow as this crystal's is often half the real one, or less."]}, "run_times": {"relaxation_and_ground_state": ["r²SCAN+rVV10 single point, 7 runs (6 atoms): from 4 s (256 k-points, light settings) to 28 s (256 k-points, spin-polarised, light settings) on 4 vCPUs, summing to 83 s.", "r²SCAN+rVV10 relaxation (6 atoms, 196 k-points, 4 steps): 17 s on 4 vCPUs (AMD EPYC).", "r²SCAN+rVV10 single point with band energies, 2 runs (6 atoms, 196 k-points): 6 s (bands at 12 k-points) and 8 s (bands at 77 k-points) on 4 vCPUs (AMD EPYC).", "r²SCAN+rVV10+SOC single point with band energies (6 atoms, 108 k-points, bands at 11 k-points): 27 s on 4 vCPUs (AMD EPYC).", "Together these used 9.4 vCPU-minutes."]}}